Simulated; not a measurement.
{"formula": "AuAs2", "space_group": "Pnnm", "property": "band gap", "method": {"name": "HSE06, without phonons or spin–orbit coupling, but for the values that name the coupling", "program": "dft", "known_error": "In our tests HSE06 closed several narrow gaps, of up to 0.3 eV, and an optical one of 0.75 eV. A zero can also be false where the real crystal has a lower symmetry."}, "caution": "The crystal's structure or ground state is in some doubt; see the notes after the results.", "values": {"band_gap_eV": 0.0, "band_gap_with_spin_orbit_eV": 0.0}, "structure": {"cell": {"a": 4.947, "b": 6.258, "c": 4.078}, "sites": [["Au", "2a", 0, 0, 0], ["As", "4g", 0.1989, 0.3836, 0]], "relaxed_in": "r²SCAN", "starting_structure": "a calculated one from the Alexandria database"}, "ground_state": {"method": "r²SCAN", "program": "dft", "energy_above_hull_meV_per_atom": 59, "band_gap_eV": 0.0, "band_gap_with_spin_orbit_eV": 0.0, "magnetic_order": "none"}, "notes_on_the_results": {"notes": ["When HSE06 is made self-consistent with spin–orbit coupling, there is still no gap.", "The remaining notes are on the crystal's structure and ground state.", "Another structure of this formula, one built by analogy with a form of AuGeAs, in space group C2/c, lies 54 meV per atom below the crystal."]}, "run_times": {"this_property": ["HSE06 single point with band energies (6 atoms, 180 k-points, bands at 11 k-points): 12 s on 16 vCPUs (AMD EPYC).", "r²SCAN+SOC single point with band energies (6 atoms, 200 k-points, with a search for the band edges over many further k-points): 16 s on 16 vCPUs (Intel Xeon).", "HSE06+SOC single point with band energies (6 atoms, 180 k-points, bands at 3 k-points): 1.7 min on 16 vCPUs (AMD EPYC).", "Together these used 34 vCPU-minutes."]}}